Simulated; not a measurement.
{"formula": "Sc5Ru4Hg", "space_group": "P4/mmm", "property": "relaxed structure and formation energy", "method": {"name": "r²SCAN", "program": "our DFT code", "known_error": "On alloys and other crystals with few anions or none in our tests, it missed measured formation enthalpies by 0.05 eV per atom and volumes by 1.5% on average. Its competing phases and elements may have used any of our builds. Put on one zero, their energies agreed within 0.13 meV per atom in nine of ten, but about one magnetic run in fifty ended in another state."}, "notes": ["A learned potential took the relaxation's first steps, and DFT finished it. No distortion of lower symmetry was looked for, except any that an order of spins or orbitals brings, so the crystal may be unstable against one.", "The values with spin–orbit coupling rest on a further run, with no atom moved. All the others leave it out. In our tests on six compounds, our DFT code and VASP differed by 0.01 eV per atom on average in the coupling's effect on the formation energy.", "The hull is built from a list of measured and predicted phases of these elements, in the same method. Most of those were relaxed by a learned potential and then loosely by DFT, which in a few left the potential's cell as it was.", "In our tests the cohesive energies of 22 transition metals missed by 0.4 eV per atom on average, and a compound carries its elements' errors in proportion.", "The states at the Fermi level are averaged over about 0.1 eV.", "A label such as Sc1 counts that element's sites, in the structure's order.", "Our list of phases has no other structure of this formula, so none was compared."], "structure": {"cell": {"a": 3.228, "c": 16.613}, "sites": [["Sc", "1a", 0, 0, 0], ["Sc", "2g", 0, 0, 0.1892], ["Sc", "2g", 0, 0, 0.3767], ["Ru", "2h", 0.5, 0.5, 0.0965], ["Ru", "2h", 0.5, 0.5, 0.2897], ["Hg", "1d", 0.5, 0.5, 0.5]], "relaxed_in": "r²SCAN", "before_relaxation": {"source": "a calculated one from the Open Quantum Materials Database", "space_group": "P4/mmm", "cell": {"a": 3.243, "c": 16.67}, "sites": [["Sc", "1a", 0, 0, 0], ["Sc", "2g", 0, 0, 0.1894], ["Sc", "2g", 0, 0, 0.3764], ["Ru", "2h", 0.5, 0.5, 0.0964], ["Ru", "2h", 0.5, 0.5, 0.29], ["Hg", "1d", 0.5, 0.5, 0.5]]}}, "values": {"formation_energy_eV_per_atom": -0.598, "energy_above_hull_meV_per_atom": 2, "cohesive_energy_eV_per_atom": 5.18, "band_gap_eV": 0.0, "states_at_fermi_level_per_eV_per_atom": 0.58, "unenhanced_sommerfeld_coefficient_mJ_per_K2_per_mol_of_atoms": 1.36, "density_g_per_cm3": 7.96, "volume_Å3_per_atom": 17.31, "magnetic_order": "none", "formation_energy_with_spin_orbit_eV_per_atom": -0.612, "band_gap_with_spin_orbit_eV": 0.0, "states_at_fermi_level_with_spin_orbit_per_eV_per_atom": 0.54, "dimensions_of_bonding": 3, "is_polar": false, "nearest_neighbours_Å": {"Sc–Ru": 2.7, "Sc–Hg": 3.07}, "neighbours": {"Sc1": "8 Ru at 2.79 Å and 6 Sc (2 at 3.14 and 4 at 3.23 Å)", "Sc2": "8 Ru (4 at 2.75 and 4 at 2.83 Å) and 6 Sc (1 at 3.11, 1 at 3.14 and 4 at 3.23 Å)", "Sc3": "4 Ru at 2.70 Å, 4 Hg at 3.07 Å and 5 Sc (1 at 3.11 and 4 at 3.23 Å)", "Ru1": "8 Sc (4 at 2.75 and 4 at 2.79 Å) and 6 Ru (1 at 3.20, 1 at 3.21 and 4 at 3.23 Å)", "Ru2": "8 Sc (4 at 2.70 and 4 at 2.83 Å) and 5 Ru (1 at 3.21 and 4 at 3.23 Å)", "Hg": "8 Sc at 3.07 Å and 4 Hg at 3.23 Å"}, "shortest_distances_of_other_pairs_Å": {"Ru–Hg": 3.49}, "lowest_mixture_of_other_formulas": [{"formula": "Sc6Ru5Hg", "space_group": "Immm", "share_of_atoms": 0.8, "formation_energy_eV_per_atom": -0.596, "structure_is_from": "Alexandria"}, {"formula": "Sc3Ru2Hg", "space_group": "P4/mmm", "share_of_atoms": 0.2, "formation_energy_eV_per_atom": -0.616, "structure_is_from": "OQMD"}], "energy_above_that_mixture_meV_per_atom": 2}, "notes_on_the_results": {"notes": ["The formation energy is relative to hcp Sc (ferromagnetic in r²SCAN, unlike the real metal; the moments lower that metal by about 40 meV per Sc atom), hcp Ru and solid Hg.", "The relaxed crystal is itself among the listed phases, one from OQMD.", "No lower state came from starting with parallel or opposed spins."]}, "run_times": {"relaxation_and_ground_state": ["The learned potential PET-MAD, first guess at the structure, which DFT may not use (10 atoms): 8 s on 4 vCPUs (AMD EPYC).", "Our DFT code, r²SCAN single point, 9 runs (10 atoms): from 11 s (256 k-points, light settings) to 41 s (256 k-points, spin-polarised, light settings) on 4 vCPUs (Intel Xeon), summing to 3.5 min.", "Our DFT code, r²SCAN single point, 2 runs (20 atoms, 128 k-points, spin-polarised, light settings): 17 to 18 s each on 16 vCPUs (Intel Xeon).", "Our DFT code, r²SCAN relaxation, 2 runs (10 atoms, 5 steps): 15 s (256 k-points) and 16 s (484 k-points) on 16 vCPUs (Intel Xeon).", "Our DFT code, r²SCAN single point with band energies (10 atoms, 288 k-points, bands at 145 k-points): 11 s on 16 vCPUs (Intel Xeon).", "Our DFT code, r²SCAN single point with density of states (10 atoms, 98 k-points, 784-point k-mesh for the density of states): 19 s on 4 vCPUs (Intel Xeon).", "Our DFT code, r²SCAN+SOC single point with density of states (10 atoms, 98 k-points, 784-point k-mesh for the density of states): 43 s on 16 vCPUs (Intel Xeon).", "Together these used 48 vCPU-minutes."]}}